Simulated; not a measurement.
{"material": "Cu(111) on Ta₂O₅(100) (B-type pentoxide structure)", "family": "metal films on oxides and halides", "design": {"metal": "Cu(111)", "substrate": "Ta2O5(100)"}, "interface": "Cu(111) on Ta₂O₅(100) (B-type pentoxide structure)", "metal_structure": "fcc", "model": "A clean film on a clean face, at 0 K. It is strained to a common cell with at least six of its atoms to a layer, and never to a smaller one or a multiple of that, even where the two lattices match, so it usually meets the face at many different sites. The work of adhesion is the work to part them, or twice the metal's surface energy if that is less. The contact angle follows from it by the Young–Dupré equation.", "method": "r²SCAN+rVV10 with PAW at 450 eV, in the DFT code. The learned potential PET-MAD searched for the face's reconstruction and the film's placing, and DFT relaxed the lowest that it found, with the ceramic's lower half held and the film's outer layers rigid. There is no dipole correction. Each material's crystal and surface energy, and an insulator's band edges, were calculated once beforehand, and aren't among this design's timed runs.", "check_against_measurements": {"summary": "The work of adhesion was compared with published wetting, mostly read at second hand (Harding 1970, Ogino 1973, Li 1992, Gladkikh 2015, and others). Nearly all is of liquid drops, whose works were divided by 0.78, the median ratio of the liquids' measured tensions to the calculated surface energies. On 46 pairs, changes were 0.73 J/m² off, against 0.84 for predicting none, but changes of substrate alone were no better than predicting none, and Fe, Co and Ni on silica came out about 1 J/m² too low. So the least change is supported only for a change of metal. A single contact angle, fitted to all pairs, does better, at 0.60. Pairs that reacted in the laboratory were left out, though some are allowed here, such as Ti on MgO. The angle was not scored, and the height and the barrier are unchecked. Three pairs that were found later, on Y₂O₃ and BaTiO₃, were missed by 0.4 to 0.6 J/m², and leave those figures nearly as they are. Only 16 of the listed crystals were compared, so the rest are unchecked, as are films of Sb, Bi and compounds.", "properties": {"work of adhesion": {"bar": "missed, with an error in a change of 0.73 J/m² where at most 0.45 was allowed, and 73% of signs right where 80% were needed", "least_change_taken_as_resolved": "0.8 J/m²"}}, "failed": {"a work of adhesion's change between two substrates": "an error in a change of 0.68 J/m², against a bar of 0.45 and 0.60 for predicting no change"}}, "warnings": ["A barrier below about 1 eV may be no barrier at all, since r²SCAN's Fermi level stops near its own conduction edge, which lies up to 0.8 eV below HSE06's.", "There is no Hubbard U, and no spin unless the metal is a magnet, so electrons that pass to the oxide's cations are poorly described."], "work_of_adhesion_J_per_m2": 0.83, "work_to_part_J_per_m2": 0.83, "work_to_part_before_sides_relax_J_per_m2": 1.03, "work_to_part_by_PET_MAD_J_per_m2": 0.55, "given_back_as_sides_relax_J_per_m2": {"film": 0.04, "ceramic": 0.16}, "contact_angle_degrees": 124, "metal_surface_energy_J_per_m2": 1.85, "ceramic_surface_energy_mean_of_both_faces_J_per_m2": 1.26, "first_layer_above_highest_ceramic_atom_angstrom": 2.02, "first_layer_to_nearest_ceramic_atom": {"Cu–O": {"least_angstrom": 2.04, "mean_angstrom": 2.6, "film_atoms": 15, "film_atoms_near_the_least": 6, "near_means_within_angstrom": 0.35}, "Cu–Ta": {"least_angstrom": 2.94, "mean_angstrom": 3.21, "film_atoms": 15, "film_atoms_near_the_least": 10, "near_means_within_angstrom": 0.35}}, "in_the_top_angstrom_of_a_cell_of_the_bare_face": "4 O and 2 Ta", "area_angstrom2": 80.1, "film_principal_strains": [0.0374, -0.0621], "angle_as_laid_between_film_shortest_in_plane_bond_and_face_shortest_repeat_degrees": 8.1, "k_mesh": [4, 3, 1], "electron_barrier_with_HSE06_edges_eV": 0.59, "ceramic_HSE06_gap_on_its_mesh_eV": 4.79, "barrier_range_over_the_middle_atoms_eV": 0.08, "barrier_definition": "The bulk's HSE06 conduction edge, lined up on the electrostatic potential at the slab's middle atoms, less the slab's r²SCAN+rVV10 Fermi level. The range is the span of those atoms' line-ups. That span is between single sites of a thin, relaxed slab, and isn't the mean's error. In 173 test designs the innermost atoms alone moved the mean by at most about 0.25 eV.", "bulk_HSE06_and_r2SCAN_edges_seconds_on_16_CPUs": 100, "crystals": ["Ta₂O₅ is indexed in C2/c, with a = 12.782 Å, b = 4.846 Å, c = 5.512 Å, β = 104.2°, as DFT relaxed it. It started from the Crystallography Open Database's entry 1528678, of Nb2O5, which PET-MAD relaxed first."], "structure_relaxed_by_PET_MAD": {"cell_angstrom": [[4.846, 5.512, 0.0], [-9.691, 5.512, 0.0], [0.0, 0.0, 30.663]], "elements": ["O", "O", "O", "O", "O", "O", "Ta", "Ta", "Ta", "Ta", "Ta", "Ta", "O", "O", "O", "O", "O", "O", "O", "O", "O", "O", "O", "O", "O", "O", "O", "O", "O", "O", "Ta", "Ta", "Ta", "Ta", "Ta", "Ta", "O", "O", "O", "O", "O", "O", "O", "O", "O", "O", "O", "O", "Ta", "Ta", "Ta", "Ta", "Ta", "Ta", "O", "O", "O", "O", "O", "O", "O", "O", "O", "O", "O", "O", "O", "O", "O", "O", "O", "O", "Ta", "Ta", "Ta", "Ta", "Ta", "Ta", "O", "O", "O", "O", "O", "O", "Cu", "Cu", "Cu", "Cu", "Cu", "Cu", "Cu", "Cu", "Cu", "Cu", "Cu", "Cu", "Cu", "Cu", "Cu", "Cu", "Cu", "Cu", "Cu", "Cu", "Cu", "Cu", "Cu", "Cu", "Cu", "Cu", "Cu", "Cu", "Cu", "Cu", "Cu", "Cu", "Cu", "Cu", "Cu", "Cu", "Cu", "Cu", "Cu", "Cu", "Cu", "Cu", "Cu", "Cu", "Cu", "Cu", "Cu", "Cu", "Cu", "Cu", "Cu", "Cu", "Cu", "Cu", "Cu", "Cu", "Cu", "Cu", "Cu", "Cu"], "positions_angstrom": [[-4.699, 5.942, 5.5], [0.146, 0.429, 5.5], [0.146, 5.942, 5.5], [-4.989, 3.185, 5.5], [-4.989, 8.697, 5.5], [-0.143, 3.185, 5.5], [-3.766, 9.945, 6.303], [1.08, 4.433, 6.303], [-3.766, 4.433, 6.303], [-1.078, 7.189, 6.302], [-5.924, 7.189, 6.302], [-1.078, 1.677, 6.302], [-2.555, 8.439, 6.341], [2.29, 2.927, 6.341], [-2.555, 2.927, 6.341], [-7.133, 5.682, 6.339], [2.558, 5.682, 6.339], [-2.287, 5.682, 6.339], [-4.359, 10.042, 8.094], [0.487, 4.53, 8.094], [-4.359, 4.53, 8.094], [-0.487, 7.285, 8.094], [-5.333, 7.285, 8.094], [-0.487, 1.773, 8.094], [-2.145, 9.157, 9.439], [2.701, 3.645, 9.439], [-2.145, 3.645, 9.439], [-2.701, 6.401, 9.439], [-7.547, 6.401, 9.439], [2.145, 6.401, 9.439], [-1.196, 7.629, 9.828], [-6.042, 7.629, 9.828], [-1.196, 2.117, 9.828], [-8.495, 4.873, 9.827], [1.196, 4.873, 9.827], [-3.649, 4.873, 9.827], [-0.35, 5.832, 10.637], [-5.196, 5.832, 10.637], [-0.35, 0.32, 10.637], [-4.496, 8.588, 10.637], [0.35, 3.076, 10.637], [-4.496, 3.076, 10.637], [-2.078, 7.513, 11.775], [-6.922, 7.511, 11.777], [-2.076, 2.003, 11.777], [-7.617, 4.76, 11.779], [2.072, 4.757, 11.772], [-2.772, 4.755, 11.776], [-1.21, 5.695, 12.522], [-6.058, 5.702, 12.537], [3.632, 5.694, 12.523], [-3.634, 8.456, 12.529], [1.207, 2.938, 12.526], [-3.634, 2.944, 12.537], [-5.129, 4.18, 12.968], [-5.131, 9.689, 12.97], [-0.287, 4.175, 12.972], [-4.565, 6.938, 12.972], [0.28, 1.419, 12.971], [0.279, 6.936, 12.966], [-2.924, 8.828, 14.314], [1.919, 3.317, 14.299], [-2.954, 3.314, 14.333], [-1.931, 6.07, 14.296], [-6.754, 6.062, 14.328], [2.903, 6.074, 14.294], [-4.628, 10.56, 15.919], [0.227, 5.056, 15.973], [-4.654, 5.025, 16.043], [-0.236, 7.795, 15.967], [-5.078, 7.799, 15.981], [-0.242, 2.292, 15.939], [-3.558, 8.973, 16.056], [1.285, 3.46, 16.042], [-3.557, 3.437, 16.09], [-1.312, 6.208, 16.042], [-6.159, 6.216, 16.087], [3.54, 6.208, 16.035], [-2.671, 7.367, 16.876], [-7.538, 7.388, 16.888], [-2.664, 1.83, 16.908], [-7.089, 4.646, 16.943], [2.689, 4.588, 16.862], [-2.183, 4.622, 16.874], [2.146, 6.407, 18.921], [3.855, 8.152, 18.993], [1.138, 8.552, 19.089], [-1.318, 8.869, 18.999], [5.411, 9.994, 19.029], [2.817, 10.341, 18.91], [0.228, 10.758, 18.992], [-2.359, 11.019, 18.963], [4.766, 5.955, 19.047], [4.444, 12.173, 19.066], [1.84, 12.611, 18.883], [-0.749, 12.937, 19.017], [6.391, 7.76, 18.886], [0.8, 14.771, 19.095], [7.98, 9.684, 18.867], [3.364, 5.63, 21.017], [5.025, 7.47, 21.031], [2.439, 7.832, 21.052], [-0.183, 8.183, 21.092], [6.645, 9.277, 21.006], [4.02, 9.681, 21.033], [1.461, 10.035, 21.041], [-1.13, 10.403, 21.046], [-3.716, 10.758, 21.073], [5.684, 11.496, 21.054], [3.029, 11.865, 21.013], [0.501, 12.25, 21.017], [-2.125, 12.578, 21.016], [2.109, 14.072, 21.041], [-0.545, 14.444, 21.057], [4.607, 4.929, 23.107], [6.222, 6.767, 23.107], [3.638, 7.134, 23.107], [1.054, 7.502, 23.107], [7.838, 8.604, 23.107], [5.253, 8.972, 23.107], [2.669, 9.339, 23.107], [0.084, 9.706, 23.107], [-2.5, 10.074, 23.107], [6.868, 10.809, 23.107], [4.284, 11.176, 23.107], [1.7, 11.544, 23.107], [-0.885, 11.911, 23.107], [3.315, 13.381, 23.107], [0.73, 13.749, 23.107], [2.238, 6.644, 25.163], [3.853, 8.482, 25.163], [1.269, 8.849, 25.163], [-1.316, 9.217, 25.163], [5.468, 10.319, 25.163], [2.884, 10.686, 25.163], [0.3, 11.054, 25.163], [-2.285, 11.422, 25.163], [4.822, 6.277, 25.163], [4.499, 12.524, 25.163], [1.915, 12.891, 25.163], [-0.669, 13.259, 25.163], [6.438, 8.114, 25.163], [0.946, 15.096, 25.163], [8.053, 9.952, 25.163]]}, "structure_relaxed_by_DFT": {"cell_angstrom": [[4.846, 5.512, 0.0], [-9.691, 5.512, 0.0], [0.0, 0.0, 30.663]], "elements": ["O", "O", "O", "O", "O", "O", "Ta", "Ta", "Ta", "Ta", "Ta", "Ta", "O", "O", "O", "O", "O", "O", "O", "O", "O", "O", "O", "O", "O", "O", "O", "O", "O", "O", "Ta", "Ta", "Ta", "Ta", "Ta", "Ta", "O", "O", "O", "O", "O", "O", "O", "O", "O", "O", "O", "O", "Ta", "Ta", "Ta", "Ta", "Ta", "Ta", "O", "O", "O", "O", "O", "O", "O", "O", "O", "O", "O", "O", "O", "O", "O", "O", "O", "O", "Ta", "Ta", "Ta", "Ta", "Ta", "Ta", "O", "O", "O", "O", "O", "O", "Cu", "Cu", "Cu", "Cu", "Cu", "Cu", "Cu", "Cu", "Cu", "Cu", "Cu", "Cu", "Cu", "Cu", "Cu", "Cu", "Cu", "Cu", "Cu", "Cu", "Cu", "Cu", "Cu", "Cu", "Cu", "Cu", "Cu", "Cu", "Cu", "Cu", "Cu", "Cu", "Cu", "Cu", "Cu", "Cu", "Cu", "Cu", "Cu", "Cu", "Cu", "Cu", "Cu", "Cu", "Cu", "Cu", "Cu", "Cu", "Cu", "Cu", "Cu", "Cu", "Cu", "Cu", "Cu", "Cu", "Cu", "Cu", "Cu", "Cu"], "positions_angstrom": [[-4.699, 5.942, 5.5], [0.146, 0.429, 5.5], [0.146, 5.942, 5.5], [-4.989, 3.185, 5.5], [-4.989, 8.697, 5.5], [-0.143, 3.185, 5.5], [-3.766, 9.945, 6.303], [1.08, 4.433, 6.303], [-3.766, 4.433, 6.303], [-1.078, 7.189, 6.302], [-5.924, 7.189, 6.302], [-1.078, 1.677, 6.302], [-2.555, 8.439, 6.341], [2.29, 2.927, 6.341], [-2.555, 2.927, 6.341], [-7.133, 5.682, 6.339], [2.558, 5.682, 6.339], [-2.287, 5.682, 6.339], [-4.359, 10.042, 8.094], [0.487, 4.53, 8.094], [-4.359, 4.53, 8.094], [-0.487, 7.285, 8.094], [-5.333, 7.285, 8.094], [-0.487, 1.773, 8.094], [-2.145, 9.157, 9.439], [2.701, 3.645, 9.439], [-2.145, 3.645, 9.439], [-2.701, 6.401, 9.439], [-7.547, 6.401, 9.439], [2.145, 6.401, 9.439], [-1.196, 7.629, 9.828], [-6.042, 7.629, 9.828], [-1.196, 2.117, 9.828], [-8.495, 4.873, 9.827], [1.196, 4.873, 9.827], [-3.649, 4.873, 9.827], [-0.35, 5.832, 10.637], [-5.196, 5.832, 10.637], [-0.35, 0.32, 10.637], [-4.496, 8.588, 10.637], [0.35, 3.076, 10.637], [-4.496, 3.076, 10.637], [-2.078, 7.524, 11.75], [-6.922, 7.52, 11.75], [-2.076, 2.012, 11.752], [-7.619, 4.767, 11.754], [2.071, 4.765, 11.746], [-2.774, 4.763, 11.752], [-1.225, 5.721, 12.55], [-6.073, 5.725, 12.564], [3.616, 5.72, 12.552], [-3.621, 8.48, 12.558], [1.219, 2.961, 12.548], [-3.62, 2.969, 12.569], [-5.126, 4.197, 12.953], [-5.128, 9.706, 12.949], [-0.283, 4.193, 12.95], [-4.572, 6.954, 12.954], [0.274, 1.434, 12.951], [0.272, 6.953, 12.951], [-2.924, 8.826, 14.305], [1.93, 3.313, 14.28], [-2.942, 3.307, 14.321], [-1.956, 6.061, 14.28], [-6.776, 6.06, 14.309], [2.887, 6.069, 14.28], [-4.623, 10.584, 15.859], [0.232, 5.077, 15.906], [-4.652, 5.044, 15.987], [-0.271, 7.811, 15.889], [-5.121, 7.819, 15.93], [-0.28, 2.314, 15.87], [-3.601, 8.988, 16.067], [1.253, 3.473, 16.041], [-3.602, 3.446, 16.1], [-1.318, 6.213, 16.054], [-6.17, 6.225, 16.099], [3.538, 6.224, 16.05], [-2.715, 7.354, 16.793], [-7.587, 7.369, 16.813], [-2.713, 1.812, 16.84], [-7.081, 4.63, 16.884], [2.694, 4.567, 16.783], [-2.174, 4.599, 16.801], [2.179, 6.434, 18.861], [3.876, 8.187, 18.922], [1.155, 8.589, 19.012], [-1.297, 8.907, 18.916], [5.423, 10.036, 18.921], [2.833, 10.377, 18.829], [0.245, 10.79, 18.886], [-2.332, 11.068, 18.906], [4.773, 5.987, 18.938], [4.459, 12.215, 18.961], [1.864, 12.645, 18.806], [-0.72, 12.968, 18.917], [6.394, 7.802, 18.817], [0.826, 14.808, 19.011], [7.999, 9.706, 18.786], [3.387, 5.648, 20.931], [5.045, 7.48, 20.956], [2.455, 7.856, 20.964], [-0.162, 8.199, 21.006], [6.658, 9.3, 20.915], [4.045, 9.696, 20.949], [1.478, 10.059, 20.955], [-1.102, 10.42, 20.964], [-3.697, 10.779, 20.978], [5.702, 11.518, 20.957], [3.052, 11.883, 20.922], [0.523, 12.27, 20.931], [-2.102, 12.602, 20.933], [2.134, 14.095, 20.948], [-0.525, 14.462, 20.966], [4.636, 4.916, 23.012], [6.252, 6.754, 23.012], [3.667, 7.121, 23.012], [1.083, 7.489, 23.012], [7.867, 8.591, 23.012], [5.282, 8.958, 23.012], [2.698, 9.326, 23.012], [0.114, 9.693, 23.012], [-2.471, 10.061, 23.012], [6.898, 10.796, 23.012], [4.313, 11.163, 23.012], [1.729, 11.531, 23.012], [-0.856, 11.898, 23.012], [3.344, 13.368, 23.012], [0.76, 13.736, 23.012], [2.267, 6.631, 25.068], [3.883, 8.468, 25.068], [1.298, 8.836, 25.068], [-1.286, 9.204, 25.068], [5.498, 10.306, 25.068], [2.913, 10.673, 25.068], [0.329, 11.041, 25.068], [-2.255, 11.408, 25.068], [4.852, 6.264, 25.068], [4.529, 12.511, 25.068], [1.944, 12.878, 25.068], [-0.64, 13.246, 25.068], [6.467, 8.101, 25.068], [0.975, 15.083, 25.068], [8.082, 9.938, 25.068]]}, "run_times": ["search of a film's placings with PET-MAD (144 atoms): 82 s on 16 vCPUs (Intel Xeon).", "r²SCAN+rVV10 relaxation of a slab, 5 runs (60 to 144 atoms): 45 to 1,150 s each on 16 vCPUs (AMD EPYC, Intel Xeon).", "r²SCAN+rVV10 levels of a slab (144 atoms): 376 s on 16 vCPUs (AMD EPYC)."]}